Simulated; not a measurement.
{"film": "amorphous InGaZnO₄", "defect": "one N in place of an O", "series": "N atoms in place of O in amorphous InGaZnO₄, from site to site", "method": "Plane-wave PAW DFT in our DFT code, at the one k-point (¼, ¼, ¼) and at the film's own fixed lattice. r²SCAN found the structures, with the middle of a smooth cutoff at 330 eV in the searches and then at 540 eV. HSE06, DD-PBE0 and HISS are single points at those structures, at 510 eV. DD-PBE0 has 1/ε∞ = 0.276 of exact exchange, by the film's calculated ε∞, and HISS is a double range-separated hybrid. An even number of electrons was relaxed without spin, and then tested for a lower magnetic state in r²SCAN, but not in the hybrids. \"HSE06, relaxed\" is no single point, but has each structure converged again in HSE06. At each charge DFT relaxed starting structures about the site. Where a first round of those gave a form of the wanted sort, with an even number of electrons, a learned potential proposed more. The lowest form of that sort was taken, which needn't be the lowest in the cell. Where hops were searched, it then settled, step by step, into any lower minimum that it reaches with its charge kept, either over less than 0.2 eV or, if that minimum is no hop away, by a way no higher than its lowest hop. The film wasn't annealed about it. At −1 it's the ion N³⁻ at the chosen O's site, or within 2.5 Å of it. At 0 that N has one hole, and at +1 it's bonded to a neighbouring O, wherever the two then lie. A lone N with two holes, or one that is bonded to several O, wasn't searched. A single hole counts as trapped if two atoms have at least 0.45 of its spin in r²SCAN, by Hirshfeld's moments. r²SCAN tends to spread a hole, and to distort the film too little about it. It may find none where a hybrid would, and the hybrids' single points may bind one too weakly. That, or a missed form, would make the correlation energy U too low. A formation energy has the Fermi level at the same method's conduction edge, counts N from ½N₂ and O from ½O₂ at rest, and has Kumagai and Oba's correction for a charge's images. A level (q/q′) is the Fermi level at which those charges' lowest forms tie. Unless they say otherwise, levels are counted from the same method's conduction edge in the perfect cell, with its atoms at rest, so a positive one is in the band. The valence edge is that cell's highest filled level, and a level under it means that the holes would rather be in the band. Two charges' forms may lie at different places, and what is calculated from both then includes the energy of that move. The edges are from a 2×2×2 mesh through Γ. Electrons that spread over more than a quarter of the atoms are the band's, and give no value. Atoms' charges and spins, lengths and harmonic wavenumbers are r²SCAN's, the last with all but the defect's own atoms held. A free energy adds the ideal gases, those atoms' modes and an O₂'s spin states, less the chosen O's three modes for each O of the film that those atoms include or replace, and no other change in the film's vibrations or edges. To see whether the glass itself had relaxed, each of r²SCAN's forms was undone and relaxed, which can miss a gain. A form one hop away wasn't, and may include one. It's the end of a hop that was recorded, and others may end lower. In, Ga and Zn count as bonded to O, F or N within 2.65, 2.35 and 2.5 Å, and to Cl within 0.35 more. Two anions are bonded within 2.1 Å, or 2.3 with Cl. A metal's count of O leaves out an added O₂. Its bond to O is broken or made if it passes that length by 0.15 Å on both sides. Coordinates are in Å from the middle of the defect's anions, or from the O that has most of a lone hole, as are a form's distances to the chosen site and to other forms. The film's change leaves out any atom that is added or taken out, with its bonds.", "film's_making": "The film is modelled by 8 cubic, periodic and stoichiometric cells of 168 atoms, with no surface and no hydrogen of their own. A learned potential cooled each from a melt, at 10 K/ps from 1,900 to 700 K, at no pressure. r²SCAN relaxed the cells to zero pressure, though a cube keeps a shear stress of about 1 GPa, and aged them: it put a vacancy (neutral, and +2) or a proton at each O, or a hydride beside each metal atom, relaxed, undid that and relaxed again, and kept any form that was over 0.04 eV lower with no O–O or metal–metal bond. A wider search can still find lower ones. A sputtered or ALD film isn't made so, and its structure may differ.", "known_errors": "At 30 sites of ten such defects in three compositions, r²SCAN's search was repeated with up to twice the starts and other random shakes. Of their 55 forms, 51 kept their energy within 0.05 eV. The other four differed by 0.3 to 0.5 eV (20 to 35% of r²SCAN's mean gap), two each way, so a search can miss a lower form. In cells four times as large, relaxed again in r²SCAN at the lower cutoff and with no new search, 55 formation energies moved by 0.13 eV, and 39 levels by 0.12 (root mean squares; both about 9% of that gap). Those of charged added O, of two holes and of two trapped electrons moved by up to 0.5. At the same structures, 16 r²SCAN levels differed in VASP by 0.04 eV, and 47 formation energies by 0.08 (root mean squares; 3 and 6% of that gap). From each method's conduction edge, 27 two-electron levels of added O, and of N, F or Cl in an O's place, lay on average 0.60 eV higher in r²SCAN than in the RPA with G₀W₀'s edge, and 0.42 higher in HSE06 (20 and 14% of G₀W₀'s gap). DD-PBE0's and HISS's differed from the RPA's by 2 and 4% of it (root mean squares).", "lab_check": "No energy or level of this defect in an amorphous film was compared with a measurement, so those and their trends with composition are unchecked. In crystals, the enthalpies of making Zn₃N₂, GaN and InN from their metals' oxides and N₂, with O₂ given off, were compared with measured ones, at 298 K and with r²SCAN's harmonic modes. HSE06's were 8% too low (0.39 eV for each N; a root mean square), which misses our bar of 0.2 eV, DD-PBE0's 8%, r²SCAN's 6% and HISS's 3%. HSE06's changes between metals were off by 22% of the measured changes, within our bar of 50%. In crystalline ZnO, the (0/−1) level's depth under the conduction edge was compared with a measured optical threshold. HSE06's was 45% too shallow (0.95 eV), which misses our bar of 0.3 eV, r²SCAN's 72%, DD-PBE0's 30% and HISS's 27%, though a threshold can overstate a level's depth. There HSE06 puts most of the neutral form's hole on N, as is observed. The level's change between oxides is unchecked. HSE06's gap of amorphous InGaZnO₄ is 21% under measured ones, and DD-PBE0's and HISS's are 8 to 9% over.", "cell": {"atoms": "In24 Ga24 Zn24 O96", "side_Å": 12.92, "film's_density_g/cm³": 5.84}, "site": "cell 3, site 110 (In2Zn), an O that was chosen at random, apart from its cell's others", "that_O_in_the_perfect_film": {"its_metals_(and_how_many_O_each_has)": "Zn at 1.96 Å (4 O), In at 2.03 Å (5 O), In at 2.08 Å (5 O)", "Bader_charge_e": -1.25, "electron's_potential_energy_over_the_mean_at_O_eV": 0.21, "atoms_within_3.5_Å_of_it_xyz": "O 0.00 0.00 0.00; Zn 1.16 1.38 -0.76; In -0.83 -1.47 -1.12; In -0.83 -0.33 1.88; O -1.24 -2.43 0.86; O -0.27 2.35 -1.80; O 1.23 2.69 0.63; O -0.13 -0.74 -3.07; O -0.18 1.47 2.94; O 2.35 0.05 2.34; O -1.87 2.63 0.94; Ga -0.21 2.88 1.75; O -2.85 0.11 2.00"}, "cell's_gap_eV": {"r²SCAN": 1.26, "HSE06": 2.38, "DD-PBE0": 3.33, "HISS": 3.27, "HSE06, relaxed": 2.4}, "calculated_static_permittivity_in_the_correction": 13.1, "charges": [{"charge": "+1", "starting_structures": "33", "it_is": "N bonded to an O", "bonds": ["O–N at 1.546 Å"], "its_anions": [{"atom": "O", "its_metals_(and_how_many_O_each_has)": "Ga at 1.96 Å (4 O), In at 2.17 Å (5 O), Zn at 2.38 Å (3 O)", "Bader_charge_e": -0.93}, {"atom": "N", "its_metals_(and_how_many_O_each_has)": "Zn at 1.95 Å (3 O), In at 2.11 Å (4 O), In at 2.29 Å (4 O)", "Bader_charge_e": -0.84}], "from_the_chosen_site_Å": 1.28, "film's_change": {"furthest_move": "O by 1.19 Å", "move_over_0.5_Å": "1 O", "bonds_broken": "1 In–O"}, "atoms_within_3.5_Å_xyz": "O -0.28 0.55 -0.47; N 0.28 -0.55 0.47; Zn 1.99 0.37 0.26; In -0.38 -2.36 -0.41; Ga -1.40 2.08 0.02; In -0.40 0.35 -2.63; In -0.45 -1.07 2.57; O 1.72 1.89 1.36; O 0.36 -1.70 -2.38; O -1.46 1.82 1.82; Ga 0.26 2.07 2.49; O -2.83 1.61 -0.95; O 3.23 0.50 -1.19", "its_own_atoms'_wavenumbers_cm⁻¹": [745, 606, 550, 433, 322, 186], "formation_energy_eV": {"r²SCAN": 5.63, "HSE06": 5.8, "DD-PBE0": 6.26, "HISS": 6.5, "HSE06, relaxed": 5.81}, "of_which_the_images'_correction_in_r²SCAN_eV": 0.12, "to_add_for_a_free_energy_eV": {"against": "1 bar of N₂ and 0.2 bar of O₂", "100 °C": -0.05}}, {"charge": "0", "starting_structures": "6, of which 1 shared their charge with a band, or had no bond to hold it", "its_anions": [{"atom": "N", "its_metals_(and_how_many_O_each_has)": "Zn at 1.95 Å (3 O), In at 2.09 Å (4 O), In at 2.14 Å (4 O)", "Bader_charge_e": -1.05, "spin": 0.82}], "atoms_with_at_least_0.1_of_the_hole's_spin": [{"atom": "N", "its_metals_(and_how_many_O_each_has)": "Zn at 1.95 Å (3 O), In at 2.09 Å (4 O), In at 2.14 Å (4 O)", "Bader_charge_e": -1.05, "spin": 0.82, "is_the_defect's_own_atom": true}], "from_the_chosen_site_Å": 0.08, "film's_change": {"furthest_move": "O by 0.47 Å", "bonds_made": "1 Ga–O"}, "atoms_within_3.5_Å_xyz": "N 0.00 0.00 0.00; Zn 1.12 1.39 -0.78; In -0.94 -1.49 -1.13; In -0.90 -0.34 1.91; O -1.33 -2.46 0.89; O -0.36 2.32 -1.81; O 1.17 2.74 0.60; O -0.25 -0.75 -3.13; O 2.27 0.04 2.33; O -0.24 1.48 2.96; O -1.91 2.57 0.93; Ga -0.26 2.87 1.74", "formation_energy_eV": {"r²SCAN": 4.32, "HSE06": 4.37, "DD-PBE0": 4.37, "HISS": 4.44, "HSE06, relaxed": 4.39}}, {"charge": "−1", "starting_structures": "25", "it_is": "a nitride ion", "its_anions": [{"atom": "N", "its_metals_(and_how_many_O_each_has)": "Zn at 1.89 Å (3 O), In at 2.00 Å (4 O), In at 2.04 Å (4 O)", "Bader_charge_e": -1.47}], "from_the_chosen_site_Å": 0.04, "film's_change": {"furthest_move": "O by 0.49 Å", "bonds_made": "1 Ga–O"}, "atoms_within_3.5_Å_xyz": "N 0.00 0.00 0.00; Zn 1.15 1.31 -0.73; In -0.85 -1.45 -1.09; In -0.81 -0.32 1.85; O -1.29 -2.54 0.93; O -0.26 2.40 -1.85; O 1.23 2.74 0.59; O -0.19 -0.78 -3.15; O 2.35 0.06 2.38; O -0.17 1.49 2.99; Ga -0.19 2.86 1.75; O -1.87 2.64 0.98", "its_own_atoms'_wavenumbers_cm⁻¹": [743, 650, 110], "highest_filled_Kohn–Sham_level,_where_it's_over_the_valence_edge_and_lies_at_the_defect,_from_the_conduction_edge_eV": {"r²SCAN": 0.08, "HSE06": -0.73, "DD-PBE0": -1.63, "HISS": -1.42, "HSE06, relaxed": -0.79}, "formation_energy_eV": {"r²SCAN": 4.43, "HSE06": 4.22, "DD-PBE0": 3.84, "HISS": 4.04, "HSE06, relaxed": 4.22}, "of_which_the_images'_correction_in_r²SCAN_eV": 0.12, "to_add_for_a_free_energy_eV": {"against": "1 bar of N₂ and 0.2 bar of O₂", "100 °C": -0.07}}], "between_the_charges'_forms_in_r²SCAN_Å": {"+1 and 0": 1.3, "+1 and −1": 1.3, "0 and −1": 0.1}, "levels_from_the_conduction_edge_eV": {"(+1/−1)": {"r²SCAN": -0.6, "HSE06": -0.79, "DD-PBE0": -1.21, "HISS": -1.23, "HSE06, relaxed": -0.8}, "(+1/0)": {"r²SCAN": -1.32, "HSE06": -1.43, "DD-PBE0": -1.89, "HISS": -2.06, "HSE06, relaxed": -1.42}, "(0/−1)": {"r²SCAN": 0.12, "HSE06": -0.15, "DD-PBE0": -0.53, "HISS": -0.4, "HSE06, relaxed": -0.17}}, "those_levels_over_the_valence_edge_eV": {"(+1/−1)": {"r²SCAN": 0.66, "HSE06": 1.59, "DD-PBE0": 2.12, "HISS": 2.04, "HSE06, relaxed": 1.6}, "(+1/0)": {"r²SCAN": -0.06, "HSE06": 0.95, "DD-PBE0": 1.44, "HISS": 1.21, "HSE06, relaxed": 0.98}, "(0/−1)": {"r²SCAN": 1.37, "HSE06": 2.23, "DD-PBE0": 2.8, "HISS": 2.87, "HSE06, relaxed": 2.23}}, "correlation_energy_U,_the_second_electron's_level_less_the_first's_eV": {"r²SCAN": 1.43, "HSE06": 1.28, "DD-PBE0": 1.36, "HISS": 1.66, "HSE06, relaxed": 1.25}, "stablest_of_these_charges_at_the_conduction_edge,_before_any_hop": {"r²SCAN": "0", "HSE06": "−1", "DD-PBE0": "−1", "HISS": "−1", "HSE06, relaxed": "−1"}, "those_methods_agree_on_it": false, "formation_energy_of_this_site's_bare_vacancy,_before_any_settling_elsewhere,_by_charge_eV": {"+2": {"r²SCAN": 3.07, "HSE06": 3.19, "DD-PBE0": 4.01, "HISS": 4.13, "HSE06, relaxed": 3.21}, "0": {"r²SCAN": 3.22, "HSE06": 3.01, "DD-PBE0": 3.05, "HISS": 3.36, "HSE06, relaxed": 3.03}}, "energy_of_filling_it_from_½N₂,_with_electrons_at_the_conduction_edge_eV": {"from charge 0 to −1": {"r²SCAN": 1.21, "HSE06": 1.21, "DD-PBE0": 0.79, "HISS": 0.68, "HSE06, relaxed": 1.2}, "from charge +2 to −1": {"r²SCAN": 1.36, "HSE06": 1.03, "DD-PBE0": -0.17, "HISS": -0.09, "HSE06, relaxed": 1.01}}, "notes": ["At charge −1, in r²SCAN, the highest filled level lies over the conduction edge or within 0.3 eV of it, so in a larger cell the band may take its electrons.", "In r²SCAN the level (+1/0) is under the valence edge, so that charge's holes would rather be in the band."], "note_on_the_runs": "A run of rough relaxations has up to four, with the time of all and the steps of the longest.", "run_times": ["rough r²SCAN relaxations of a search, in our DFT code, 26 runs (168 atoms): 59 to 991 s each on 4 vCPUs (AMD EPYC, Intel Xeon).", "relaxations with a learned potential, and not DFT, 2 runs (168 atoms): 6 to 7 s each on one shared H100.", "r²SCAN relaxation and single point, in our DFT code, 6 runs (168 atoms): 182 to 843 s each on 8 vCPUs (AMD EPYC, Intel Xeon).", "single points in HSE06, DD-PBE0, HISS, with the search for lower states, in our DFT code, 3 runs (168 atoms): 44 to 93 s each on one H100.", "HSE06 relaxation and single point, in our DFT code, 3 runs (168 atoms): 25 to 62 s each on one H100.", "r²SCAN force constants by finite differences, in our DFT code, 3 runs (168 atoms): 258 to 693 s each on 8 vCPUs (AMD EPYC, Intel Xeon).", "the molecule N₂ in each method, with its modes, in our DFT code (2 atoms): 578 s on 8 vCPUs (Intel Xeon).", "the molecule O₂ in each method, in our DFT code (2 atoms): 231 s on 8 vCPUs (AMD EPYC).", "single points in HSE06, DD-PBE0, HISS, with the search for lower states, in our DFT code (168 atoms): 38 s on one H200.", "HSE06 relaxation and single point, in our DFT code (168 atoms): 26 s on one H200.", "single points in r²SCAN, HSE06, DD-PBE0, HISS, with the search for lower states, in our DFT code (168 atoms): 125 s on one H200.", "single points in HSE06, with the search for lower states, in our DFT code (168 atoms): 37 s on one H200."]}